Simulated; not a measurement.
{"formula": "CuAu2ZnGa", "space_group": "P2_1/m", "property": "Bader charges", "method": {"name": "r²SCAN, with Bader's analysis of the density", "program": "our DFT code", "known_error": "In our tests on over 100 crystals, our DFT code's and VASP's mean charges of an element differed by 0.01 e in the median, and by about 0.3 e at most, in perchlorates, where our DFT code's match a calculation with all the electrons."}, "notes": ["A Bader charge is not an oxidation state: in a salt it's usually smaller, and in an alloy it also counts how the atoms share the space.", "Our own script averages the atoms' charges, and gives any maximum of the density on a bond between two like atoms of a non-metal or metalloid to those atoms.", "Electrons between the atoms, as in an electride, count as an atom's unless the density has a maximum there.", "The values leave out spin–orbit coupling."], "values": {"mean_charges_e": {"Cu": 0.19, "Au": -0.63, "Zn": 0.51, "Ga": 0.55}, "mean_basin_volumes_Å3": {"Cu": 12.1, "Au": 19.6, "Zn": 11.6, "Ga": 13.3}}, "structure": {"cell": {"a": 6.332, "b": 3.756, "c": 6.412, "beta": 89.69}, "sites": [["Cu", "2e", 0.2148, 0.25, 0.2582], ["Au", "2e", 0.6722, 0.25, 0.4689], ["Au", "2e", 0.8226, 0.25, 0.0348], ["Zn", "2e", 0.0514, 0.25, 0.6605], ["Ga", "2e", 0.4581, 0.25, 0.8287]], "relaxed_in": "r²SCAN", "starting_structure": "a calculated one from the Alexandria database"}, "ground_state": {"method": "r²SCAN", "program": "our DFT code", "energy_above_hull_meV_per_atom": 60, "magnetic_order": "none"}, "run_times": {"this_property": ["Our DFT code, r²SCAN single point with Bader charges (10 atoms, 560 k-points): 30 s on 16 vCPUs (Intel Xeon)."]}}